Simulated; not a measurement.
{"step": "Me-amd* + HCOOH* → HMe-amd* + HCOO*", "abbreviations": {"HMe-amd": "N,N'-dimethylacetamidine, C4H10N2", "Me-amd": "N,N'-dimethylacetamidinate, C4H9N2"}, "face": "Ir(111)", "about": "Part of a network of reactions for the thermal atomic layer deposition of Ir on itself. The slab was cut from the crystal at rev-vdW-DF2's lattice (a = 3.859 Å), and is 11.1 Å thick, with its lowest 67% of atoms held. In rev-vdW-DF2's tests of this slab with Cl, CO and an adatom, a finer k-mesh than the energies' moved an energy of adsorption by up to 0.02 eV (1.0%), a wider cell (where the site was the same) by 0.05 eV (2.3%), and more held layers by 0.06 eV (2.9%), where the percentages are of those energies' mean size.", "method": "Plane-wave PAW DFT in our DFT code. rev-vdW-DF2 made the structures and vibrations, from starts that learned potentials proposed, and r²SCAN+rVV10, optB88-vdW and RPBE are single points on those structures. optB88-vdW is close kin to rev-vdW-DF2, so their agreement shows little, and RPBE has no dispersion, so it binds large fragments too weakly. A star marks what is adsorbed. Each fragment is alone in its cell on a clean face, where a film that grows is crowded and rough. Energies are electronic, with no zero-point energy unless they say so. The slab is Ir96, with its lowest 64 atoms held, in a cell of 1.03 nm² by 30 Å, with a dipole correction. Its k-mesh is 2×2 shifted for structures and 3×3 shifted for energies, which are extrapolated from a Gaussian smearing of 0.2 eV. Each energy had a search for lower electronic states. rev-vdW-DF2's also tested for a magnet, and the other methods have spin only where it found one. Wavenumbers are with the slab held still, so by the reduced mass the stretch of a bond to one of its atoms is too low, by up to about half where that atom is much the lighter. Reactants and products are each at their lowest found, and apart, from runs that aren't among those timed here. Atoms count as bonded within 1.22 times the sum of their covalent radii plus 0.1 Å, and hollows of different stacking aren't told apart.", "search": "The learned potential PET-MAD began 18 scans and 40 guesses with the bonds half made, and refined the lowest, which it also tried at 24 other places. Another learned potential climbed from 32 copies of the lowest tops. DFT tried 4 of the lowest paths, and a lower one may exist. Moves between sites and conformers are taken to be faster than the step. One calculator jumped between all these structures, which is the likely cause of any warning on its trajectory's energy.", "known_errors": ["Against 15 barriers of small molecules on Ru, Rh, Ir and NiAl, derived from measurements (three are those of functionals that match molecular beams, one of them RPBE), the mean absolute error was 0.41 eV (46% of the mean size) in rev-vdW-DF2, 0.50 (55%) in r²SCAN+rVV10, 0.35 (39%) in optB88-vdW and 0.16 (18%) in RPBE. On average rev-vdW-DF2 put the 7 from the gas 0.56 eV (77%) too low, the 5 splittings on the surface 0.29 eV (31%) too low and the 3 recombinations 0.28 eV (22%) too high. In rev-vdW-DF2, 29 differences between them of over 0.2 eV (0.87 on average) were 58% off, and 86% had the right sign. So rev-vdW-DF2 missed our pass mark (0.2 eV and 25%, with differences under 50% off and 85% right in sign). RPBE met it. Trends between faces are barely tested. No measured case had a halogen, a precursor or a large ligand, or was on Mo or a silicide.", "A random 162 steps were searched again on PET-MAD alone, about three times as hard and from another seed. In rev-vdW-DF2 its top was over 0.1 eV lower (about 14% of a typical barrier) in 24, and that much higher in 11. Only 10 of the lower ones were converged saddles that lead to the products, and those were at most 0.5 eV lower.", "As a test of the program alone, VASP made r²SCAN+rVV10 single points on the same structures for 1099 steps of smaller fragments without spin. Its barriers differed from our DFT code's by a mean 0.004 eV (0.6% of their mean size), and by at most 0.03."], "outcome": "The top is a saddle that was converged on DFT's forces, with a negative curvature along its mode. DFT relaxations from its two sides gave the structures before and after it. Those could stop at 0.05 eV/Å, so either may be a shelf and no true minimum.", "top_above_the_reactants_eV": {"rev-vdW-DF2": 0.39, "r²SCAN+rVV10": 0.4, "optB88-vdW": 0.36, "RPBE": 0.6, "range": "0.24 eV, 55% of their mean size (0.04 eV without RPBE)"}, "reaction_energy_eV": {"rev-vdW-DF2": -0.48, "r²SCAN+rVV10": -0.61, "optB88-vdW": -0.42, "RPBE": 0.02, "range": "0.63 eV, 165% of their mean size (0.19 eV without RPBE)", "signs": "too near zero to tell"}, "rates": {"about": "By transition-state theory, at kT/h over the highest in free energy of the top and the two sides, with no tunnelling, diffusion or count of equivalent paths. Where two fragments meet, a constant is per site, and is to be multiplied by both coverages. The adsorbate's atoms vibrate harmonically on a rigid slab, with imaginary modes and those under 50 cm⁻¹ raised to that, which understates the entropy of what is loosely bound.", "°C": [200, 300, 400], "forward": {"rev-vdW-DF2_zero_point_change_to_the_top_eV": -0.06, "rev-vdW-DF2_prefactor_over_the_top_at_300_°C_per_s": "9.9e+11", "log10_rate_constant_per_s": {"rev-vdW-DF2": [8.5, 9.1, 9.5], "r²SCAN+rVV10": [8.4, 9.1, 9.5], "optB88-vdW": [8.9, 9.4, 9.8], "RPBE": [6.2, 7.2, 8.0], "range": [2.7, 2.2, 1.8], "range_without_RPBE": [0.5, 0.3, 0.3]}}, "backward": {"rev-vdW-DF2_zero_point_change_to_the_top_eV": -0.12, "rev-vdW-DF2_prefactor_over_the_top_at_300_°C_per_s": "1.6e+14", "log10_rate_constant_per_s": {"rev-vdW-DF2": [6.1, 7.6, 8.6], "r²SCAN+rVV10": [4.6, 6.4, 7.6], "optB88-vdW": [7.1, 8.4, 9.3], "RPBE": [9.1, 10.1, 10.8], "range": [4.5, 3.7, 3.2], "range_without_RPBE": [2.5, 2.0, 1.7]}}}, "in_rev-vdW-DF2": {"apart": {"Me-amd*": "N to 1 Ir (×2)", "HCOOH*": "O to 1 Ir", "HMe-amd*": "N to 2 Ir; C to 1 Ir; N to 1 Ir", "HCOO*": "O to 1 Ir (×2)"}, "along_the_path": {"before": {"eV_against_the_top_on_the_structures_mesh": -0.01, "parting_O19–H20_Å": 1.03, "forming_N5–H20_Å": 1.68, "bonded": "N to 1 Ir (×2); O to 1 Ir"}, "top": {"eV_against_the_top_on_the_structures_mesh": 0.0, "parting_O19–H20_Å": 1.12, "forming_N5–H20_Å": 1.42, "bonded": "N to 1 Ir (×2); O to 1 Ir"}, "after": {"eV_against_the_top_on_the_structures_mesh": -0.14, "parting_O19–H20_Å": 1.54, "forming_N5–H20_Å": 1.08, "bonded": "N to 1 Ir (×2); O to 1 Ir"}}, "at_the_top": {"bonds_to_the_slab_Å": {"N5–Ir(s)": [2.13], "N11–Ir(s)": [2.08], "O19–Ir(s)": [2.19]}, "own_bonds_Å": {"C1–N5": 1.47, "N5–C6": 1.39, "C6–C7": 1.5, "C6–N11": 1.32, "N11–C12": 1.47, "O16–C17": 1.21, "C17–O19": 1.35}, "bader_charge_e": -0.24, "bader_charges_e": {"C1": 0.3, "N5": -1.04, "C6": 0.96, "C7": 0.02, "N11": -1.07, "C12": 0.31, "O16": -1.13, "C17": 1.54, "O19": -1.09}, "work_function_eV": {"clean": 5.75, "with_it": 4.53}, "d_band_centre_of_the_bonded_atoms_when_clean_eV": -2.13, "largest_move_of_a_slab_atom_Å": 0.12, "wavenumbers_cm-1": "316i 51 66 87 96 123 134 142 171 201 218 232 246 268 283 296 326 379 440 512 536 610 721 794 868 979 995 1008 1019 1072 1080 1097 1105 1129 1140 1284 1318 1345 1362 1377 1394 1399 1416 1423 1435 1442 1459 1479 1558 1749 2896 2913 2916 2954 2964 2985 3001 3010 3031 3065", "structure_Å": "C1 0.00 0.00 3.00; H2 1.09 0.18 2.93; H3 -0.20 -0.99 2.57; H4 -0.32 0.00 4.05; N5 -0.77 0.99 2.22; C6 -0.88 2.26 2.76; C7 -0.21 2.56 4.07; H8 -0.82 2.22 4.91; H9 0.77 2.06 4.12; H10 -0.03 3.64 4.18; N11 -1.64 3.15 2.16; C12 -2.03 4.34 2.92; H13 -2.96 4.73 2.49; H14 -1.26 5.14 2.83; H15 -2.20 4.10 3.98; O16 -3.52 1.48 4.24; C17 -3.98 1.16 3.18; H18 -5.04 1.29 2.86; O19 -3.25 0.55 2.21; H20 -2.14 0.65 2.33; Ir(s) -0.63 0.79 0.10; Ir(s) -2.01 3.16 0.11; Ir(s) -3.44 0.75 0.04"}}, "run_times": ["a search for a fragment's poses with the learned potential PET-MAD (111 atoms): 631 s on 16 vCPUs (AMD EPYC).", "a search for a step's saddles with the learned potential PET-MAD (116 atoms): 2,895 s on 16 vCPUs (AMD EPYC).", "rev-vdW-DF2 search for a saddle and its ends in our DFT code, with the learned potential PET-MAD choosing the steps, 2 runs (116 atoms): 481 to 4,271 s each on 16 vCPUs (AMD EPYC, Intel Xeon).", "rev-vdW-DF2 relaxation of a slab in our DFT code (96 atoms): 58 s on 16 vCPUs (AMD EPYC).", "rev-vdW-DF2 single point on a slab in our DFT code, with a search for lower electronic states, 3 runs (96 to 116 atoms): 37 to 783 s each on 16 vCPUs (AMD EPYC, Intel Xeon).", "r²SCAN+rVV10 single point on a slab in our DFT code, with a search for lower electronic states, 2 runs (96 to 116 atoms): 276 to 404 s each on 16 vCPUs (AMD EPYC, Intel Xeon).", "optB88-vdW single point on a slab in our DFT code, with a search for lower electronic states, 2 runs (96 to 116 atoms): 70 to 114 s each on 16 vCPUs (AMD EPYC, Intel Xeon).", "RPBE single point on a slab in our DFT code, with a search for lower electronic states, 2 runs (96 to 116 atoms): 52 to 111 s each on 16 vCPUs (AMD EPYC, Intel Xeon).", "searches for saddles and their ends with a learned potential, and not DFT (116 atoms): 9 s on one shared H100.", "rev-vdW-DF2 force constants of an adsorbate by finite differences in our DFT code, 4 runs (116 atoms): 766 to 978 s each on 16 vCPUs (AMD EPYC, Intel Xeon)."]}